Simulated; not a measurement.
{"formula": "BaIrIn3", "space_group": "Pm-3m", "property": "relaxed structure and formation energy", "method": {"name": "r²SCAN", "program": "dft", "known_error": "On alloys and other crystals with few anions or none in our tests, it missed measured formation enthalpies by 0.05 eV per atom and volumes by 1.5% on average. Its competing phases and elements may have used any of our builds. Put on one zero, their energies agreed within 0.13 meV per atom in nine of ten, but about one magnetic run in fifty ended in another state."}, "notes": ["A learned potential took the relaxation's first steps, and DFT finished it. No distortion of lower symmetry was looked for, except any that an order of spins or orbitals brings, so the crystal may be unstable against one.", "The values with spin–orbit coupling rest on a further run, with no atom moved. All the others leave it out.", "The hull is built from a list of measured and predicted phases of these elements, in the same method. Most of those were relaxed by a learned potential and then loosely by DFT, which in a few left the potential's cell as it was.", "In our tests the cohesive energies of 22 transition metals missed by 0.4 eV per atom on average, and a compound carries its elements' errors in proportion.", "The states at the Fermi level are averaged over about 0.1 eV.", "The formation energy is relative to bcc Ba, fcc Ir and tetragonal In."], "structure": {"cell": {"a": 5.196}, "sites": [["Ba", "1a", 0, 0, 0], ["Ir", "1b", 0.5, 0.5, 0.5], ["In", "3c", 0, 0.5, 0.5]], "relaxed_in": "r²SCAN", "before_relaxation": {"source": "a calculated one from the Alexandria database", "space_group": "Pm-3m", "cell": {"a": 5.237}, "sites": [["Ba", "1a", 0, 0, 0], ["Ir", "1b", 0.5, 0.5, 0.5], ["In", "3c", 0, 0.5, 0.5]]}}, "values": {"formation_energy_eV_per_atom": -0.443, "energy_above_hull_meV_per_atom": 51, "cohesive_energy_eV_per_atom": 3.71, "band_gap_eV": 0.0, "states_at_fermi_level_per_eV_per_atom": 0.34, "unenhanced_sommerfeld_coefficient_mJ_per_K2_per_mol_of_atoms": 0.79, "density_g_per_cm3": 7.98, "volume_Å3_per_atom": 28.06, "magnetic_order": "none", "formation_energy_with_spin_orbit_eV_per_atom": -0.442, "band_gap_with_spin_orbit_eV": 0.0, "states_at_fermi_level_with_spin_orbit_per_eV_per_atom": 0.33, "dimensions_of_bonding": 3, "is_polar": false, "nearest_neighbours_Å": {"Ir–In": 2.6, "Ba–In": 3.67}, "neighbours": {"Ba": "12 In at 3.67 Å [cuboctahedron]", "Ir": "6 In at 2.60 Å [octahedron]", "In": "2 Ir at 2.60 Å (180° apart), 4 Ba at 3.67 Å and 8 In at 3.67 Å"}, "lowest_mixture_of_other_formulas": [{"formula": "BaIr2In5", "space_group": "Immm", "share_of_atoms": 0.533, "formation_energy_eV_per_atom": -0.428, "structure_is_from": "Alexandria"}, {"formula": "BaIrIn2", "space_group": "Cmcm", "share_of_atoms": 0.267, "formation_energy_eV_per_atom": -0.503, "structure_is_from": "the Materials Project"}, {"formula": "BaIn2", "space_group": "Imma", "share_of_atoms": 0.2, "formation_energy_eV_per_atom": -0.655, "structure_is_from": "the Materials Project"}], "energy_above_that_mixture_meV_per_atom": 51}, "notes_on_the_results": {"notes": ["Another structure of this formula, one from Alexandria in space group Pnma, lies 28 meV per atom below the crystal. That structure has a formation energy of −0.470 eV per atom and 25.9 Å³ per atom, and is listed with 20 atoms in its primitive cell. On its own mesh of k-points, that structure's gap is zero in r²SCAN.", "No lower state came from starting with parallel or opposed spins. The first, coarse run had moments, which died in the relaxation."]}, "run_times": {"relaxation_and_ground_state": ["The learned potential PET-MAD, first guess at the structure, which DFT may not use (5 atoms): 12 s on 4 vCPUs (Intel Xeon).", "r²SCAN single point, 8 runs: from 6 s (5 atoms, 256 k-points, light settings) to 24 s (10 atoms, 128 k-points, spin-polarised, light settings) on 4 vCPUs (Intel Xeon), summing to 1.7 min.", "r²SCAN relaxation, 2 runs (5 atoms, 256 k-points, spin-polarised, 3 steps): 14 to 15 s each on 4 vCPUs (Intel Xeon).", "r²SCAN single point with band energies (5 atoms, 500 k-points, bands at 78 k-points): 15 s on 4 vCPUs (Intel Xeon).", "r²SCAN single point with density of states (5 atoms, 128 k-points, 1,024-point k-mesh for the density of states): 12 s on 4 vCPUs (Intel Xeon).", "r²SCAN+SOC single point with density of states (5 atoms, 128 k-points, 1,024-point k-mesh for the density of states): 10 s on 16 vCPUs (Intel Xeon).", "Together these used 14 vCPU-minutes."]}}